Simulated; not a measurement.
{"defect": "interstitial O", "place": "0.7 Å into the Si from interface 1, Si(111) under SiO₂", "stack": "SiO₂ on Si(111)", "series": ["interstitial O in a stack of SiO₂ on Si(111), by its depth at interface 1, Si(111) under SiO₂"], "model": "The clean cell has 273 atoms and is 11.5 × 13.3 Å in the plane. It repeats 18 Å of Si and 12 Å of amorphous SiO₂, with no vacuum. In the plane the Si has r²SCAN's lattice constant (a = 5.444 Å). The film is one small, fully bonded network of about 2.3 g/cm³, which stands in for the glass. The channel's atoms with one, two and three bonds to O number 10, 1 and 0 at interface 1, and 10, 0 and 0 at interface 2. The cell is one of 48 networks that were annealed by switching bonds under a model of springs, with six H atoms on chosen sorts of site. The learned potential PET-MAD relaxed the lowest, and r²SCAN chose among eight for a low energy, a clean gap, a small field in the channel and a usual density. The cell was aged until 47 anneals and pushes with PET-MAD proposed nothing that r²SCAN put 0.01 eV lower. r²SCAN then relaxed its atoms and its period. A real interface has many local structures, and this is only one.", "method": "Plane-wave PAW DFT in our DFT code, with waves that fade out about a cutoff of 510 eV and end at 561, the one k-point (¼, ¼, ¼) and 0.01 eV of Gaussian smearing. The meta-GGA r²SCAN and the screened hybrid HSE06 each relaxed all the atoms, at a fixed lattice. The learned potential PET-MAD, which knows no charge, relaxed 78 starts near this site and proposed 20 forms. Rough neutral single points, and then the relaxed states' orbitals, suggested which charges could be stable with the Fermi level between about -1.6 and 2.7 eV on HSE06's scale below. No charge past ±4 was tried, nor past ±2 in a cell that differs from the clean one only by an O atom or an added H. r²SCAN relaxed the likeliest forms, and some that were built by rule, with the charge +1, 0, −1 or −2. In each charge that it held, it also relaxed any new form among the lowest two that another learned potential found from those forms and 32 or more distortions. That search had two rounds, whose starts and forms are counted together, repeats included. The second had more and other distortions, and handed up to twice as many forms to r²SCAN. HSE06 relaxed the lowest of them and further starts, with the charge +1, 0, −1 or −2. Each charge's lowest state was then solved again, in every functional, with a free spin and a search for lower electronic states. A charge counts only if it stays at the defect. Its periodic images are removed by this study's own solution of Komsa and Pasquarello's model, with a Gaussian charge and a fitted dipole between layers of calculated permittivity, lined up at the far atoms. As a check, HSE06 relaxed each state again in a cell of twice the area, without that search. A layer's band edges are calculated apart, in the same functional on a k-mesh, and lined up by the potential at its inner atoms. They are the bulk material's, and lack a thin layer's confinement, though a monolayer's are those of the lone sheet. A crystal's have r²SCAN's shift from spin–orbit coupling, which nothing else has, and a glass's lie in the tails of its bands. No energy has vibrations or temperature.", "known_errors": "Against 10 measured levels of dangling bonds at Si and SiC under SiO₂, HSE06 was 0.58 eV off on average (28% of the gap). That failed our check, as it did no better between like cases than predicting no change. On Si its +1/0 levels were on average 0.31 eV too low (28%), and its 0/−1 levels 0.13 eV too high (12%). On SiC those of a C adatom over a second-layer C, which may not be the measured centre, were 2.01 eV too high (62%). Against 46 measured levels of main-group defects in bulk crystals, placed in the middle of such stacks' channels, HSE06 gave a value for 43, and was 0.13 eV off on average (7% of the gap). That missed our marks, but beat predicting no change between like cases. Against 24 measured levels of transition metals placed likewise, HSE06 was 0.18 eV off on average (13% of the gap). That passed our check. Against 9 measured levels in insulators, which are less surely assigned, HSE06 gave a value for 7, and was 0.54 eV off on average (8% of the insulator's calculated gap), mostly too low. That missed our marks, but beat predicting no change between like cases. Against 36 measured valence offsets at insulators, HSE06 was 0.73 eV off on average (36% of their size), mostly too low. That missed our marks, but beat predicting no change between like cases. HSE06's isotropic hyperfine couplings were a median of 22% from 9 measured ones. That missed our marks, but beat predicting no change between like cases. This stack's HSE06 barrier for holes from Si into amorphous SiO₂, as a mean over its interfaces, is 0.90 eV (20%) under the median of 4 laboratories' measurements. This stack's HSE06 barrier for electrons from the valence edge of Si into amorphous SiO₂, as a mean over its interfaces, is 0.34 eV (8%) under the median of 2 laboratories' measurements. A 4×4 k-mesh moved r²SCAN's formation energies of seven defects by up to 0.03 eV (about 1%) in a stack on Si that is 12 Å wide, and a Si vacancy's by 0.18 eV (about 5%) in one of 11 Å. The search for forms had one round unless the method says two, and it can miss a lower one, above all in a glass. After one round, a harder search put some charge over 0.1 eV lower in r²SCAN in 18 of 70 random defects, by 0.55 eV on average (19% of those formation energies) and up to 1.3. After two, a third round did so in 8 of 50 others, by 0.47 eV on average (23% of those formation energies) and up to 1.0. A state with fewer than two unpaired electrons had our DFT code's light search for lower electronic states, and its standard one lowered none of 180 such states. In 139 defects, VASP's r²SCAN levels on the same structures differed by 0.02 eV on average (0.8% of the first layer's HSE06 gap).", "notes": ["In HSE06's charge −1 and −2 the defect's rebonding has left Si130 short of a bond, about 5 Å away and 1.6 Å into the Si from interface 1, Si(111) under SiO₂. In charge −1 an unpaired electron is centred there. A carrier on such an atom counts as staying at the defect, but the place given and the model of the images don't follow it there. ", "At a level outside the gap of Si, one of the two charges would in time give its carrier to those bands. It stays at the defect here, since this thin cell's gap is wider or its own atoms hold it."], "conventions": "Edges, levels and orbitals count from each functional's own valence edge of Si, where that layer comes nearest to the defect. A formation energy has the Fermi level there, and exchanges atoms with O₂ molecules. Atoms keep their numbers in the clean stack. The near atoms' places count from the defect's centre, with z across the layers. Each is at its periodic image nearest that, so a bond may cross the cell's edge. An IAO charge is an atom's charge in our DFT code's intrinsic atomic orbitals. A distortion includes any shift of whole layers against each other, which so small a cell can exaggerate.", "band_edges_eV": {"HSE06": {"Si": {"valence": 0.0, "conduction": 1.13}, "amorphous SiO₂": {"valence": -3.5, "conduction": 3.97}}, "HISS": {"Si": {"valence": 0.0, "conduction": 1.41}, "amorphous SiO₂": {"valence": -4.0, "conduction": 4.55}}, "TASK": {"Si": {"valence": 0.0, "conduction": 1.0}, "amorphous SiO₂": {"valence": -3.27, "conduction": 5.23}}, "r²SCAN": {"Si": {"valence": 0.0, "conduction": 0.76}, "amorphous SiO₂": {"valence": -2.93, "conduction": 3.43}}, "G₀W₀ from HSE06, in the bulk crystal, on HSE06's scale, with no like correction to the defect's levels": {"known_error": "G₀W₀'s edges aren't shown to be better than the hybrids'. It has no vertex terms or vibrations, its gap of Si is 1.41 eV, or 26% over the 1.12 measured at room temperature, and a start from r²SCAN made seven crystals' gaps 6 to 15% narrower.", "Si": {"valence": -0.55, "conduction": 0.86}}}, "lowest held charges as the Fermi level rises through the gap of Si": {"HSE06": ["0"], "HISS": ["0"], "TASK": ["0"], "r²SCAN": ["0"]}, "charge_transition_levels": [{"charges": "0/−1", "eV": {"HSE06": 3.58, "HISS": 4.01, "TASK": 3.61, "r²SCAN": 3.19}, "against Si": {"over the conduction edge": ["HSE06", "HISS", "TASK", "r²SCAN"]}, "in_HSE06": {"both_charges_can_be_the_lowest": false, "mass_weighted_distortion_angstrom_root_u": 11.0, "note": "The two charges differ in their bonds, so the distortion and any relaxation energy include that rebonding, which may have a barrier.", "from the edges of Si, eV": {"over_valence": 3.58, "under_conduction": -2.45}, "from the edges of amorphous SiO₂, eV": {"over_valence": 7.08, "under_conduction": 0.39}, "at the fixed atoms of charge −1": {"vertical_level_eV": 0.41, "relaxation_energy_eV": 3.17}, "eV in a cell of twice the area": 3.6}}, {"charges": "0/−2", "eV": {"HSE06": 2.46, "HISS": 2.85, "TASK": 2.43, "r²SCAN": 2.15}, "against Si": {"over the conduction edge": ["HSE06", "HISS", "TASK", "r²SCAN"]}, "in_HSE06": {"both_charges_can_be_the_lowest": true, "mass_weighted_distortion_angstrom_root_u": 11.3, "note": "The two charges differ in their bonds, so the distortion and any relaxation energy include that rebonding, which may have a barrier.", "from the edges of Si, eV": {"over_valence": 2.46, "under_conduction": -1.34}, "from the edges of amorphous SiO₂, eV": {"over_valence": 5.96, "under_conduction": 1.51}, "eV in a cell of twice the area": 2.46}}, {"charges": "−1/−2", "eV": {"HSE06": 1.34, "HISS": 1.7, "TASK": 1.24, "r²SCAN": 1.11}, "against Si": {"over the conduction edge": ["HSE06", "HISS", "TASK", "r²SCAN"]}, "in_HSE06": {"both_charges_can_be_the_lowest": false, "mass_weighted_distortion_angstrom_root_u": 3.4, "from the edges of Si, eV": {"over_valence": 1.34, "under_conduction": -0.22}, "from the edges of amorphous SiO₂, eV": {"over_valence": 4.84, "under_conduction": 2.63}, "eV in a cell of twice the area": 1.31}}], "U = E(q+1) + E(q−1) − 2E(q), in eV, by q": {"−1": {"HSE06": -2.24, "HISS": -2.31, "TASK": -2.38, "r²SCAN": -2.08}}, "charge_states": [{"charge": "0", "formation_energy_eV": {"HSE06": -3.45, "HISS": -3.75, "r²SCAN": -3.62}, "in_HSE06": {"net_spin_moment_mu_B": 0, "atoms": [{"atom": "O274", "bonds_angstrom": {"Si138": 1.613, "Si127": 1.64}, "bond_angles_degrees": [141.9], "iao_charge": -0.89}, {"atom": "Si127", "bonds_angstrom": {"O274": 1.64, "Si136": 2.34, "Si140": 2.349, "Si115": 2.373}, "bond_angles_degrees": [98.0, 100.0, 107.9, 108.8, 119.5, 123.0], "iao_charge": 0.47, "iao_charge_in_the_clean_stack": -0.14}, {"atom": "Si138", "bonds_angstrom": {"O274": 1.613, "O217": 1.625, "Si126": 2.317, "Si131": 2.362}, "bond_angles_degrees": [103.3, 104.3, 106.7, 112.2, 113.6, 116.4], "iao_charge": 1.07, "iao_charge_in_the_clean_stack": 0.59}], "new_bonds_angstrom": {"Si127–O274": 1.64, "Si138–O274": 1.61}, "broken_bonds_angstrom": {"Si127–Si138": 3.07}, "largest_move_of_a_host_atom_angstrom": {"within 5 Å": 0.56, "beyond": 0.42}, "included_correction_for_periodic_images_eV": 0.0, "near_atoms_angstrom": {"O274": [0.0, 0.0, 0.0], "Si138": [0.05, 1.61, -0.05], "Si127": [0.01, -1.32, -0.97], "O217": [0.21, 2.06, 1.5], "Si140": [-2.04, -2.25, -0.29], "Si136": [2.08, -2.24, -0.38], "Si131": [-1.91, 2.32, -1.16], "O192": [-2.19, -1.97, 1.33], "Si126": [2.01, 2.39, -1.03], "O240": [2.47, -1.97, 1.21], "Si115": [-0.02, -1.05, -3.33], "O213": [-0.1, -1.95, 2.91], "O244": [3.47, 0.57, 1.31], "Si181": [3.11, -0.79, 2.12], "O243": [2.02, -0.47, 3.26], "Si134": [3.78, 1.03, -0.25], "O273": [-3.36, 1.51, 1.4]}}, "change of HSE06's formation energy in a cell of twice the area, eV": 0.01, "higher_forms_without_the_electronic_search": {"r²SCAN": [{"eV_higher": 0.2, "net_spin_moment_mu_B": 0, "new_bonds_angstrom": {"Si127–O217": 1.64, "Si136–O217": 1.62, "Si138–O274": 1.66, "Si178–O274": 1.63}, "broken_bonds_angstrom": {"Si127–Si136": 3.06, "Si138–O217": 3.07, "Si178–O217": 4.94}}, {"eV_higher": 0.29, "net_spin_moment_mu_B": 0, "new_bonds_angstrom": {"Si131–O274": 1.65, "Si138–O274": 1.61}, "broken_bonds_angstrom": {"Si131–Si138": 3.15}}, {"eV_higher": 2.81, "net_spin_moment_mu_B": 0, "new_bonds_angstrom": {"Si138–O274": 1.73, "Si140–O274": 1.65}, "broken_bonds_angstrom": {"Si130–Si140": 3.56}}]}}, {"charge": "−1", "formation_energy_eV": {"HSE06": 0.13, "HISS": 0.26, "r²SCAN": -0.43}, "in_HSE06": {"net_spin_moment_mu_B": 1, "atoms": [{"atom": "O274", "bonds_angstrom": {"Si140": 1.649, "Si138": 1.735}, "bond_angles_degrees": [113.2], "iao_charge": -0.93}, {"atom": "Si130", "bonds_angstrom": {"Si144": 2.342, "Si118": 2.372, "Si142": 2.374}, "bond_angles_degrees": [109.8, 110.9, 112.4], "iao_charge": -0.11, "iao_charge_in_the_clean_stack": -0.13}, {"atom": "Si140", "bonds_angstrom": {"O192": 1.641, "O274": 1.649, "Si127": 2.313, "Si122": 2.35}, "bond_angles_degrees": [87.0, 104.7, 106.6, 109.4, 119.1, 125.7], "iao_charge": 1.01, "iao_charge_in_the_clean_stack": 0.58}], "new_bonds_angstrom": {"Si138–O274": 1.74, "Si140–O274": 1.65}, "broken_bonds_angstrom": {"Si130–Si140": 3.4}, "largest_move_of_a_host_atom_angstrom": {"within 5 Å": 0.92, "beyond": 0.18}, "hirshfeld_spins": {"Si130": 0.48}, "hyperfine_couplings_MHz": [{"atom": "Si130", "isotope": "Si-29", "isotropic": -268.7, "principal_values": [-397.3, -204.5, -204.2]}, {"atom": "Si128", "isotope": "Si-29", "isotropic": -30.5, "principal_values": [-41.7, -25.5, -24.4]}, {"atom": "Si140", "isotope": "Si-29", "isotropic": -32.5, "principal_values": [-34.7, -31.8, -31.1]}, {"atom": "Si144", "isotope": "Si-29", "isotropic": 15.2, "principal_values": [9.3, 17.3, 19.1]}], "localised_orbitals": [{"eV": 0.54, "spin": "up", "filling": 1.0, "share_on_the_near_atoms": 0.52, "largest_shares": {"Si130": 0.2, "Si126": 0.1, "Si127": 0.07, "Si138": 0.06}}], "included_correction_for_periodic_images_eV": 0.07, "near_atoms_angstrom": {"Si138": [-0.24, 1.11, 0.08], "Si127": [0.18, -0.98, -1.1], "O274": [-1.36, 0.1, 0.94], "Si140": [-1.78, -1.26, 0.1], "O217": [0.36, 1.8, 1.49], "Si136": [2.09, -2.12, -0.4], "Si126": [1.73, 2.26, -0.96], "Si131": [-1.92, 2.29, -1.14], "O240": [2.47, -1.91, 1.21], "O192": [-2.05, -2.39, 1.25], "O213": [-0.06, -1.98, 2.93], "Si115": [0.01, -1.03, -3.42], "O244": [3.48, 0.61, 1.31], "Si134": [3.66, 1.09, -0.28], "Si181": [3.12, -0.74, 2.11], "O243": [2.05, -0.48, 3.29], "Si122": [-3.84, -0.89, -0.98], "O273": [-3.65, 1.65, 1.31], "Si130": [-2.09, -4.5, -0.9], "Si144": [-0.15, -5.52, -0.09], "Si118": [-2.01, -4.39, -3.27], "Si142": [-4.06, -5.59, -0.17]}}, "change of HSE06's formation energy in a cell of twice the area, eV": 0.02}, {"charge": "−2", "formation_energy_eV": {"HSE06": 1.47, "HISS": 1.95, "r²SCAN": 0.69}, "in_HSE06": {"net_spin_moment_mu_B": 0, "atoms": [{"atom": "O274", "bonds_angstrom": {"Si140": 1.679, "Si138": 1.718}, "bond_angles_degrees": [115.7], "iao_charge": -0.95}, {"atom": "Si130", "bonds_angstrom": {"Si144": 2.357, "Si118": 2.382, "Si142": 2.405}, "bond_angles_degrees": [101.7, 102.4, 103.5], "iao_charge": -0.32, "iao_charge_in_the_clean_stack": -0.13}, {"atom": "Si140", "bonds_angstrom": {"O192": 1.649, "O274": 1.679, "Si127": 2.329, "Si122": 2.335}, "bond_angles_degrees": [83.6, 98.7, 105.7, 106.7, 118.3, 133.3], "iao_charge": 0.96, "iao_charge_in_the_clean_stack": 0.58}], "new_bonds_angstrom": {"Si138–O274": 1.72, "Si140–O274": 1.68}, "broken_bonds_angstrom": {"Si130–Si140": 2.99}, "largest_move_of_a_host_atom_angstrom": {"within 5 Å": 0.83, "beyond": 0.22}, "included_correction_for_periodic_images_eV": 0.26, "near_atoms_angstrom": {"Si138": [-0.26, 1.07, 0.07], "Si127": [0.16, -1.01, -1.06], "O274": [-1.38, 0.06, 0.9], "Si140": [-1.82, -1.35, 0.11], "O217": [0.35, 1.76, 1.49], "Si126": [1.71, 2.26, -0.96], "Si136": [2.09, -2.13, -0.41], "Si131": [-1.92, 2.28, -1.15], "O240": [2.49, -1.92, 1.2], "O192": [-2.22, -2.26, 1.42], "O213": [-0.05, -1.94, 2.93], "Si115": [0.01, -1.06, -3.39], "O244": [3.49, 0.61, 1.3], "Si134": [3.66, 1.1, -0.3], "Si181": [3.15, -0.75, 2.09], "O243": [2.09, -0.49, 3.29], "Si122": [-3.84, -0.9, -0.98], "O273": [-3.66, 1.66, 1.3], "Si130": [-2.1, -4.18, -0.83], "Si144": [-0.25, -5.47, -0.15], "Si118": [-2.01, -4.41, -3.2], "Si142": [-3.96, -5.56, -0.2]}}, "change of HSE06's formation energy in a cell of twice the area, eV": 0.0}], "to_add_to_HSE06's_formation_energies_eV": {"with O from amorphous SiO₂ that is in equilibrium with the element Si": 4.29}, "charges_tried_and_not_held": {"HSE06": {"+1": "a hole lay in the stack's own filled states, wholly or in part"}, "r²SCAN": {"+1": "a hole lay in the stack's own filled states, wholly or in part"}}, "agreement_of_the_functionals": {"formation_energies_of_one_sign": "2 of 3"}, "run_times": ["r²SCAN relaxation in our DFT code, 17 runs (273 to 274 atoms): 68 to 1,036 s each on 16 vCPUs (AMD EPYC, AMD EPYC 9755, Intel Xeon, Intel Xeon 6975P-C).", "search of the defect's forms with the learned potential PET-MAD, 2 runs (274 atoms): 398 to 491 s each on 16 vCPUs (AMD EPYC).", "r²SCAN single point with a search for lower states in our DFT code, 4 runs (273 to 274 atoms): 159 to 519 s each on 16 vCPUs (AMD EPYC, AMD EPYC 9755, Intel Xeon).", "r²SCAN rough single points on the proposed forms in our DFT code, 4 runs (274 atoms): 102 to 167 s each on 16 vCPUs (AMD EPYC, Intel Xeon).", "relaxations with a learned potential, and not DFT, 4 runs (274 atoms): 8 to 10 s each on one shared H100.", "HSE06 relaxation in our DFT code, 5 runs (273 to 274 atoms): 340 to 2,208 s each on 16 vCPUs (AMD EPYC, Intel Xeon, Intel Xeon 6975P-C).", "HSE06 single point with a search for lower states in our DFT code (273 atoms): 35 s on one H200.", "HSE06 relaxation in our DFT code, 4 runs (274 to 547 atoms): 32 to 87 s each on one H100.", "HSE06 single point with a search for lower states in our DFT code, 4 runs (274 atoms): 38 to 140 s each on one H100.", "HISS single point with a search for lower states in our DFT code, 3 runs (274 atoms): 51 to 53 s each on one H100.", "HISS single point with a search for lower states in our DFT code (273 atoms): 85 s on one H200.", "TASK single point with a search for lower states in our DFT code, 3 runs (274 atoms): 12 to 15 s each on one H100.", "TASK single point with a search for lower states in our DFT code (273 atoms): 125 s on 16 vCPUs (AMD EPYC).", "r²SCAN relaxation in our DFT code (273 atoms): 13 s on one H100.", "HSE06 relaxation in our DFT code (546 atoms): 43 s on one H200."]}